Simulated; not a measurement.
{"formula": "Co2TiAl", "space_group": "Fm-3m", "property": "relaxed structure and ground state", "method": {"name": "revPBE+D3", "program": "dft", "in_general": "The crystal is relaxed with density functional theory in a plane-wave PAW code, using revPBE+D3, with spin. That is revPBE, a GGA functional, with the D3(BJ) correction for dispersion forces. DFT starts from a learned potential's guess (PET-MAD or PET-OMat) where that lies near the starting structure, and from the starting structure too where the guess goes far. A few collinear magnetic orders are tried wherever a moment survives, and the relaxation keeps the starting symmetry unless such an order lowers it. All this is at 0 K, for perfectly ordered crystals, without zero-point energy, spin–orbit coupling or a Hubbard U."}, "structure": {"cell": {"a": 5.732}, "sites": [["Co", "8c", 0.25, 0.25, 0.25], ["Ti", "4a", 0, 0, 0], ["Al", "4b", 0.5, 0.5, 0.5]], "relaxed_in": "revPBE+D3", "starting_structure": "a calculated one from the Materials Project", "before_relaxation": {"space_group": "Fm-3m", "cell": {"a": 5.799}, "sites": [["Co", "8c", 0.25, 0.25, 0.25], ["Ti", "4a", 0, 0, 0], ["Al", "4b", 0.5, 0.5, 0.5]]}}, "values": {"volume_Å3_per_atom": 11.77, "density_g_per_cm3": 6.8, "formation_energy_eV_per_atom": -0.681, "band_gap_eV": 0.0, "magnetic_order": "ferromagnetic", "net_spin_moment_μB_per_formula_unit": 1.0, "largest_atomic_spin_moment_μB": 0.61}, "notes_on_the_results": {"notes": ["Relaxed Co₂TiAl: space group Fm-3m, 4 atoms in the primitive cell, 11.77 Å³ per atom, 6.80 g/cm³", "Neighbours: Co has 4 Ti at 2.48 Å, 4 Al at 2.48 Å and 6 Co at 2.87 Å. Ti has 8 Co at 2.48 Å and 6 Al at 2.87 Å. Al has 8 Co at 2.48 Å and 6 Ti at 2.87 Å.", "Formation energy: −0.681 eV per atom, from ferromagnetic hcp Co (space group P6_3/mmc), ω-Ti (space group P6/mmm; revPBE+D3 puts this form 19 meV per atom lower than hcp Ti) and fcc Al (space group Fm-3m).", "Magnetism: ferromagnetic, with a net moment of 1.00 μB per formula unit (μ₀M = 0.247 T). The moments within atomic spheres, whose radii are about 0.4 of each atom's shortest bond and so grow with it, are Co 0.61, Ti −0.09 μB.", "This is the lowest state found from eight collinear starts. On the structure relaxed from parallel spins, rougher runs with fewer k-points give the states these energies in meV per Co, by the share of Co–Co pairs that are opposed: parallel, 0; 1/3 at 2.87 Å, +7.3; 1/6 at 2.87 Å, +11.4; 2/3 at 2.87 Å (0.3 μB on Co), +24. With each relaxed and with the full k-points, the best other state lies 10.7 meV per Co higher. The list leaves out the state without moments, which lies at +31.", "Band gap (revPBE+D3): none, so it is a metal. The density of states at the Fermi level, averaged over about 0.1 eV, is 0.35 per eV per atom. Its spin polarisation is 96%, in favour of the majority spin. It is a half-metal: the minority spin has a gap of 0.46 eV, with the Fermi level 0.36 eV above the gap's lower edge."]}, "run_times": {"this_calculation": ["revPBE+D3 single point, 7 runs: from 3 s (4 atoms, 6×6×6 k-mesh, spin-polarised) to 76 s (8 atoms, 2,048 k-points, spin-polarised) on 4 vCPUs, summing to 1.9 min.", "revPBE+D3 single point (16 atoms, 1,024 k-points, spin-polarised): 17 s on 16 vCPUs (AMD EPYC).", "revPBE+D3 relaxation, 3 runs (spin-polarised): from 16 s (4 atoms, 9×9×9 k-mesh, 6 steps) to 29 s (8 atoms, 392 k-points, 4 steps) on 4 vCPUs (Intel Xeon), summing to 68 s.", "revPBE+D3 relaxation, 2 runs (spin-polarised): 10 s (16 atoms, 196 k-points, 5 steps) and 13 s (8 atoms, 2,048 k-points, 4 steps) on 16 vCPUs (AMD EPYC).", "revPBE+D3 single point, 5 runs (spin-polarised, light settings): from 4 s to 30 s (both of those: 4 atoms, 9×9×9 k-mesh) on 4 vCPUs, summing to 68 s.", "revPBE+D3 single point with band energies, 2 runs (4 atoms, 16×16×16 k-mesh, spin-polarised): 18 s (bands at 5 k-points) and 22 s (bands at 145 k-points) on 4 vCPUs (Intel Xeon).", "s-dftd3, D3 dispersion energies at several volumes (4 atoms): 2 s on 4 vCPUs (AMD EPYC).", "Together these used 30 vCPU-minutes."]}}